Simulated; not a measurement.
{"formula": "Ca4Si3O9(OH)2", "space_group": "Ama2", "property": "electric field gradients and quadrupole couplings", "method": {"name": "r²SCAN", "program": "dft", "known_error": "In our tests on 74 crystals, 83 quadrupole couplings of various elements lay typically 10% from the measured ones, and within 25% four times in five, though small ones can be far off."}, "notes": ["The gradients are for atoms at rest. Vzz is the tensor's principal value of largest size. A coupling is the size of eQVzz/h, for the isotope's tabulated quadrupole moment Q (Stone, IAEA, INDC(NDS)-0833, 2021). A site's number counts its element's sites in the structure's order.", "Our tests had no ²H. Where water or a CH₃, NH₃ or NH₄ group turns, a measured coupling is an average, and can be far smaller.", "The remaining notes are on the crystal's structure and ground state.", "The gap in r²SCAN is typically 20 to 30% too narrow, by our tests."], "caution": "Some of these results are doubtful; see the notes after them.", "values": {"sites": {"Ca1": {"Vzz_1e21_V_per_m2": 1.97, "asymmetry": 0.9, "isotope": "43Ca", "quadrupole_coupling_size_MHz": 1.95, "highest_NQR_line_MHz": 0.381}, "Ca2": {"Vzz_1e21_V_per_m2": 2.57, "asymmetry": 0.5, "isotope": "43Ca", "quadrupole_coupling_size_MHz": 2.53, "highest_NQR_line_MHz": 0.528}, "Ca3": {"Vzz_1e21_V_per_m2": 5.0, "asymmetry": 0.15, "isotope": "43Ca", "quadrupole_coupling_size_MHz": 4.94, "highest_NQR_line_MHz": 1.06}, "Ca4": {"Vzz_1e21_V_per_m2": 0.8, "asymmetry": 0.97, "isotope": "43Ca", "quadrupole_coupling_size_MHz": 0.791, "highest_NQR_line_MHz": 0.152}, "Ca5": {"Vzz_1e21_V_per_m2": 3.28, "asymmetry": 0.75, "isotope": "43Ca", "quadrupole_coupling_size_MHz": 3.24, "highest_NQR_line_MHz": 0.653}, "Ca6": {"Vzz_1e21_V_per_m2": 2.6, "asymmetry": 0.97, "isotope": "43Ca", "quadrupole_coupling_size_MHz": 2.56, "highest_NQR_line_MHz": 0.493}, "H1": {"Vzz_1e21_V_per_m2": 4.5, "asymmetry": 0.02, "isotope": "2H", "quadrupole_coupling_size_MHz": 0.311, "highest_NQR_line_MHz": 0.235}, "H2": {"Vzz_1e21_V_per_m2": 4.39, "asymmetry": 0.01, "isotope": "2H", "quadrupole_coupling_size_MHz": 0.303, "highest_NQR_line_MHz": 0.228}, "H3": {"Vzz_1e21_V_per_m2": 2.26, "asymmetry": 0.12, "isotope": "2H", "quadrupole_coupling_size_MHz": 0.156, "highest_NQR_line_MHz": 0.122}, "Si1": {"Vzz_1e21_V_per_m2": -4.16, "asymmetry": 0.58}, "Si2": {"Vzz_1e21_V_per_m2": -2.92, "asymmetry": 0.99}, "Si3": {"Vzz_1e21_V_per_m2": 2.85, "asymmetry": 0.47}, "O1": {"Vzz_1e21_V_per_m2": 13.8, "asymmetry": 0.05, "Vzz_axis": "along c (towards a neighbouring H)", "isotope": "17O", "quadrupole_coupling_size_MHz": 8.56, "highest_NQR_line_MHz": 2.57}, "O2": {"Vzz_1e21_V_per_m2": 13.3, "asymmetry": 0.1, "Vzz_axis": "towards a neighbouring H", "isotope": "17O", "quadrupole_coupling_size_MHz": 8.23, "highest_NQR_line_MHz": 2.46}, "O3": {"Vzz_1e21_V_per_m2": 4.71, "asymmetry": 0.17, "Vzz_axis": "towards a neighbouring Si", "isotope": "17O", "quadrupole_coupling_size_MHz": 2.92, "highest_NQR_line_MHz": 0.87}, "O4": {"Vzz_1e21_V_per_m2": 4.8, "asymmetry": 0.22, "Vzz_axis": "towards a neighbouring Si", "isotope": "17O", "quadrupole_coupling_size_MHz": 2.97, "highest_NQR_line_MHz": 0.883}, "O5": {"Vzz_1e21_V_per_m2": 8.17, "asymmetry": 0.34, "Vzz_axis": "at 17° to its shortest bond (to Si)", "isotope": "17O", "quadrupole_coupling_size_MHz": 5.06, "highest_NQR_line_MHz": 1.48}, "O6": {"Vzz_1e21_V_per_m2": 7.75, "asymmetry": 0.6, "Vzz_axis": "at 24° to its shortest bond (to Si)", "isotope": "17O", "quadrupole_coupling_size_MHz": 4.8, "highest_NQR_line_MHz": 1.36}, "O7": {"Vzz_1e21_V_per_m2": 4.45, "asymmetry": 0.23, "Vzz_axis": "towards a neighbouring Si", "isotope": "17O", "quadrupole_coupling_size_MHz": 2.75, "highest_NQR_line_MHz": 0.817}, "O8": {"Vzz_1e21_V_per_m2": -3.87, "asymmetry": 0.9, "Vzz_axis": "at 86° to the line to its nearest atom, an H", "isotope": "17O", "quadrupole_coupling_size_MHz": 2.39, "highest_NQR_line_MHz": 0.643}, "O9": {"Vzz_1e21_V_per_m2": 3.86, "asymmetry": 0.33, "Vzz_axis": "towards a neighbouring Si", "isotope": "17O", "quadrupole_coupling_size_MHz": 2.39, "highest_NQR_line_MHz": 0.702}, "O10": {"Vzz_1e21_V_per_m2": 4.5, "asymmetry": 0.18, "Vzz_axis": "towards a neighbouring Si", "isotope": "17O", "quadrupole_coupling_size_MHz": 2.79, "highest_NQR_line_MHz": 0.83}, "O11": {"Vzz_1e21_V_per_m2": 9.43, "asymmetry": 0.77, "Vzz_axis": "at 17° to the line to its nearest atom, an H", "isotope": "17O", "quadrupole_coupling_size_MHz": 5.84, "highest_NQR_line_MHz": 1.6}, "O12": {"Vzz_1e21_V_per_m2": 4.11, "asymmetry": 0.25, "Vzz_axis": "towards a neighbouring Si", "isotope": "17O", "quadrupole_coupling_size_MHz": 2.55, "highest_NQR_line_MHz": 0.754}}}, "structure": {"cell": {"a": 20.533, "b": 10.349, "c": 9.094}, "sites": [["Ca", "4a", 0, 0, 0], ["Ca", "4a", 0, 0, 0.4074], ["Ca", "4b", 0.25, 0.1166, 0.5203], ["Ca", "4b", 0.25, 0.3346, 0.2336], ["Ca", "8c", 0.1371, 0.0938, 0.2232], ["Ca", "8c", 0.1466, 0.0984, 0.8458], ["H", "4b", 0.25, 0.0085, 0.9991], ["H", "4b", 0.25, 0.4539, 0.7548], ["H", "8c", 0.1511, 0.3378, 0.7664], ["Si", "8c", 0.0037, 0.2136, 0.6908], ["Si", "8c", 0.1261, 0.3013, 0.5328], ["Si", "8c", 0.1269, 0.3831, 0.0431], ["O", "4b", 0.25, 0.0138, 0.8933], ["O", "4b", 0.25, 0.0462, 0.2703], ["O", "8c", 0.0252, 0.142, 0.2128], ["O", "8c", 0.0367, 0.1472, 0.8301], ["O", "8c", 0.0534, 0.3822, 0.121], ["O", "8c", 0.0585, 0.2168, 0.5532], ["O", "8c", 0.1101, 0.453, 0.5224], ["O", "8c", 0.1114, 0.4309, 0.8772], ["O", "8c", 0.1622, 0.2436, 0.0501], ["O", "8c", 0.1698, 0.2428, 0.4025], ["O", "8c", 0.1698, 0.2793, 0.6873], ["O", "8c", 0.1736, 0.4836, 0.1316]], "relaxed_in": "r²SCAN", "starting_structure": "a measured one from the Crystallography Open Database"}, "ground_state": {"method": "r²SCAN", "program": "dft", "energy_above_hull_meV_per_atom": 1, "magnetic_order": "none"}, "notes_on_the_results": {"notes": ["By Löwdin's projections, O1's p orbital along the axis of Vzz holds 1.47 electrons, and the two across it 1.82 each on average; O11's p orbital along the axis of Vzz holds 1.52 electrons, and the two across it 1.80 each on average; O2's p orbital along the axis of Vzz holds 1.48 electrons, and the two across it 1.82 each on average. These counts move charge from anions to cations, so they compare only between sites with like neighbours, and to about 0.03 electron. In our tests such counts followed large changes of a gradient, but not always those of about 10%.", "Where the asymmetry is near 1, Vzz's sign and axis say little."]}, "run_times": {"this_property": ["r²SCAN single point with electric field gradients (80 atoms, 48 k-points): 71 s on 16 vCPUs (Intel Xeon).", "r²SCAN single point (80 atoms, 48 k-points): 2.0 min on 16 vCPUs (Intel Xeon).", "Together these used 51 vCPU-minutes."]}}